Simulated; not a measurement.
{"formula": "Pd3Ga", "space_group": "Cmcm", "property": "electric field gradients and quadrupole couplings", "method": {"name": "r²SCAN", "program": "our DFT code", "known_error": "In our tests on 74 crystals, 83 quadrupole couplings of various elements lay typically 10% from the measured ones, and within 25% four times in five, though small ones can be far off."}, "notes": ["The gradients are for atoms at rest. Vzz is the tensor's principal value of largest size. A coupling is the size of eQVzz/h, for the isotope's tabulated quadrupole moment Q (Stone, IAEA, INDC(NDS)-0833, 2021). A site's number counts its element's sites in the structure's order."], "caution": "Some of these results are doubtful; see the notes after them.", "structure": {"cell": {"a": 2.883, "b": 10.586, "c": 7.734}, "sites": [["Pd", "4c", 0, 0.0401, 0.25], ["Pd", "8f", 0, 0.3682, 0.0469], ["Ga", "4c", 0, 0.7397, 0.25]], "relaxed_in": "r²SCAN", "starting_structure": "a calculated one from the Alexandria database"}, "values": {"sites": {"Pd1": {"Vzz_1e21_V_per_m2": 4.06, "asymmetry": 0.22, "isotope": "105Pd", "quadrupole_coupling_size_MHz": 64.8, "highest_NQR_line_MHz": 19.2}, "Pd2": {"Vzz_1e21_V_per_m2": 2.06, "asymmetry": 0.15, "isotope": "105Pd", "quadrupole_coupling_size_MHz": 32.8, "highest_NQR_line_MHz": 9.81}, "Ga": {"Vzz_1e21_V_per_m2": 4.65, "asymmetry": 0.13, "Vzz_axis": "along a", "isotope": "69Ga", "quadrupole_coupling_size_MHz": 19.2, "highest_NQR_line_MHz": 9.65}}}, "ground_state": {"method": "r²SCAN", "program": "our DFT code", "energy_above_hull_meV_per_atom": 20, "magnetic_order": "none"}, "notes_on_the_results": {"notes": ["By Löwdin's projections, Ga's p orbital along the axis of Vzz holds 0.64 electrons, and the two across it 0.75 each on average. These counts move charge from anions to cations, so they compare only between sites with like neighbours, and to about 0.03 electron. In our tests an imbalance of under 0.2 electron followed the gradient poorly.", "The gradient at Pd1 and Pd2 is what is left of large parts that cancel. In our repeats of gradients over 0.3 × 10²¹ V/m² that passed our other checks, our DFT code's and VASP's sizes differed by over a quarter at 3 of 36 sites of Pd and 12 of 55 of Pt.", "At Pd1 and Pd2, a coarser mesh of k-points may change the gradient by up to a quarter, or by 0.04 × 10²¹ V/m² where it is small.", "The remaining notes are on the crystal's structure and ground state.", "Another structure of this formula, one built by analogy with a form of Pt₃Ga, in space group P4/mbm, lies 5 meV per atom below the crystal."]}, "run_times": {"this_property": ["Our DFT code, r²SCAN single point with electric field gradients, 2 runs (8 atoms): 23 s (1,800 k-points) and 35 s (3,456 k-points) on 16 vCPUs (Intel Xeon).", "Our DFT code, r²SCAN single point (8 atoms, 800 k-points): 67 s on 4 vCPUs (Intel Xeon).", "Together these used 20 vCPU-minutes."]}}